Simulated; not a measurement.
{"formula": "MgFeSi4O10", "space_group": "P4/ncc", "property": "band gap", "method": {"name": "HSE06, without phonons or spin–orbit coupling", "program": "dft", "known_error": "In our tests on 44 magnetic insulators of 3d metals, HSE06 missed the measured gap, mostly an edge of absorption, by 0.7 eV on average, and was usually too wide."}, "notes": ["The least direct gap is taken within one spin.", "Excitations within a partly filled d shell can absorb light far below this gap.", "The remaining notes are on the crystal's structure and ground state.", "r²SCAN+U can choose the wrong magnetic order, or give one to a crystal that really has none."], "caution": "The crystal's structure or ground state is in some doubt; see the notes after the results.", "structure": {"origin_choice": 2, "cell": {"a": 7.238, "c": 14.751}, "sites": [["Mg", "4b", 0.75, 0.25, 0], ["Fe", "4c", 0.25, 0.25, 0.0675], ["Si", "16g", 0.0107, 0.5895, 0.1446], ["O", "8f", 0.5591, 0.4409, 0.25], ["O", "16g", 0.0004, 0.1902, 0.8753], ["O", "16g", 0.0184, 0.6647, 0.4252]], "relaxed_in": "r²SCAN+U (U = 2.5 eV on Fe)", "starting_structure": "a calculated one from the Materials Project"}, "values": {"band_gap_eV": 4.42, "gap_type": "between opposite spins", "valence_top_at": "Γ", "conduction_bottom_at": "Γ", "least_direct_gap_eV": 4.5, "least_direct_gap_at": "Γ", "sizes_of_the_largest_moments_within_atomic_spheres_μB": {"Fe": 3.48}}, "ground_state": {"method": "r²SCAN+U", "program": "dft", "energy_above_hull_meV_per_atom": 60, "band_gap_eV": 3.73, "magnetic_order": "ferromagnetic", "kind_of_order_is_decided_in_this_method": false}, "notes_on_the_results": {"notes": ["The valence top is in the minority spin, and the conduction bottom in the other.", "The remaining notes are on the crystal's structure and ground state.", "The magnetic order is undecided, since the lowest states are too close to rank with confidence."]}, "run_times": {"this_property": ["HSE06 single point with band energies (64 atoms, 8 k-points, bands at 3 k-points, spin-polarised): 89 s on 32 vCPUs (Intel Xeon)."]}}